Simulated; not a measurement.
{"formula": "Y2MnIr2", "space_group": "Immm", "property": "electric field gradients and quadrupole couplings", "method": {"name": "r²SCAN", "program": "dft", "known_error": "These runs use the DFT code's usual PAW data, as the ground state did."}, "notes": ["The gradients are for atoms at rest. Vzz is the tensor's principal value of largest size. A coupling is the size of eQVzz/h, for the isotope's tabulated quadrupole moment Q (Stone, IAEA, INDC(NDS)-0833, 2021).", "Spin–orbit coupling is left out, which can move the gradients at and beside Ir. In our tests it moved some heavy elements' by next to nothing, and Bi's in Bi₂Se₃ by over half.", "The gradients are those of the magnetic state, whose order, uneven filling of the orbitals or slight distortion can give a site a gradient or an asymmetry that the structure's symmetry forbids. Where it makes a site's atoms differ, the largest is given. An NQR line leaves out the hyperfine field of that order, which would split it.", "The remaining notes are on the crystal's structure and ground state.", "r²SCAN can give a metal moments that are too large, or that the real one lacks, and can choose the wrong order."], "caution": "Some of these results are doubtful; see the notes after them.", "values": {"sites": {"Y": {"Vzz_1e21_V_per_m2": -6.66, "asymmetry": 0.45}, "Mn": {"Vzz_1e21_V_per_m2": 9.77, "asymmetry": 0.52, "isotope": "55Mn", "quadrupole_coupling_size_MHz": 78.0, "highest_NQR_line_MHz": 22.3}, "Ir": {"Vzz_1e21_V_per_m2": -29.9, "asymmetry": 0.61, "Vzz_axis": "along b (towards a neighbouring Ir)", "isotope": "191Ir", "quadrupole_coupling_size_MHz": 590, "highest_NQR_line_MHz": 313}}}, "structure": {"cell": {"a": 4.217, "b": 5.73, "c": 8.397}, "sites": [["Y", "4i", 0, 0, 0.2948], ["Mn", "2b", 0, 0.5, 0.5], ["Ir", "4g", 0, 0.2702, 0]], "relaxed_in": "r²SCAN", "starting_structure": "a calculated one from the Alexandria database"}, "ground_state": {"method": "r²SCAN", "program": "dft", "energy_above_hull_meV_per_atom": 0, "magnetic_order": "antiferromagnetic"}, "notes_on_the_results": {"notes": ["By Löwdin's projections in the DFT code, Ir's d orbitals hold 8.18 electrons, and dxy + dx²−y² − (dxz + dyz)/2 − dz² is +0.14, with z along the axis of Vzz. These counts move charge from anions to cations, so they compare only between sites with like neighbours, and to about 0.03 electron. A positive imbalance makes Vzz more positive, but uneven p orbitals, which aren't counted, often outweigh it.", "The gradient at Ir is less sure than the known error says.", "At Y and Mn, a coarser mesh of k-points may change the gradient by up to a quarter, or by 0.04 × 10²¹ V/m² where it is small.", "The remaining notes are on the crystal's structure and ground state.", "A non-collinear magnetic order, of which none was calculated, is likely to be lower.", "In its magnetic order, a distortion strains the crystal by up to 0.5% and shifts atoms by up to 0.02 Å, which is averaged out in the structure that is given."]}, "run_times": {"this_property": ["r²SCAN single point with electric field gradients (10 atoms, 2,000 k-points, spin-polarised): 4.6 min on 16 vCPUs (Intel Xeon).", "r²SCAN single point with electric field gradients on a coarser k-mesh as a check (10 atoms, 1,024 k-points, spin-polarised): 89 s on 16 vCPUs (Intel Xeon).", "r²SCAN single point (10 atoms, 432 k-points, spin-polarised): 52 s on 16 vCPUs (AMD EPYC).", "Together these used 1.9 vCPU-hours."]}}